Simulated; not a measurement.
{"formula": "Cs2Ni3PuF12", "space_group": "C2/m", "property": "magnetic ground state among collinear orders", "method": {"name": "r²SCAN+U (U = 2.4 eV on Ni and 1 eV on Pu)", "program": "dft", "known_error": "On oxides and halides with a U in our tests, it told rightly whether a magnet has a net moment or is an antiferromagnet in 158 of 184, missed measured ordered moments by 0.3 μB on average, and gave an order to 10 of 11 that really have none."}, "notes": ["The moments are spins alone, and a site's is that within a sphere whose radius is about 0.4 of its atom's shortest bond.", "A label such as Ni1 counts that element's sites, in the structure's order.", "The values with spin–orbit coupling rest on a further run, with no atom moved and the spins started along c. All the others leave it out. A small change in an actinide's spin doesn't show that the coupling matters little.", "The moments on plutonium are the spins alone, without the orbital moment, which opposes the spin and is usually as large or larger. The real moments on plutonium, and their order, may be quite different, or they may vanish.", "In our tests on five chlorides and bromides, the gap in r²SCAN with a U was up to 1.5 eV too narrow. We have tested no fluoride, whose gap may be several eV too narrow.", "With a U, an order of the d orbitals can distort a crystal far more than it really does."], "caution": "Some of these results are doubtful; see the notes after them.", "values": {"magnetic_order": "ferrimagnetic", "kind_of_order_is_decided_in_this_method": true, "net_moment_μB_per_formula_unit": 2.0, "magnetisation_T": 0.078, "site_moments_μB": {"Ni1": 1.73, "Ni2": -1.74, "Pu": 3.52, "F2": -0.06}, "with_spin_orbit": {"sizes_of_spin_moments_μB": {"Ni": 1.74, "Pu": 3.37}, "net_spin_moment_μB_per_formula_unit": 1.86}, "without_it_on_the_same_k_points": {"sizes_of_spin_moments_μB": {"Ni": 1.74, "Pu": 3.52}, "net_spin_moment_μB_per_formula_unit": 2.0}, "list_of_orders": [{"order": "the ground state's order (spins opposed in none of the Ni1–Pu pairs at 3.72 Å, none of the Ni2–Ni2 pairs at 3.73 Å, all of the Ni1–Ni2 pairs at 3.74 Å and none of the Ni2–Ni2 pairs at 6.49 Å)", "energy_meV_per_magnetic_atom": -15.5}, {"order": "spins opposed in none of the Ni1–Pu pairs at 3.72 Å, all of the Ni2–Ni2 pairs at 3.73 Å, half of the Ni1–Ni2 pairs at 3.74 Å and all of the Ni2–Ni2 pairs at 6.49 Å", "energy_meV_per_magnetic_atom": -14.1}, {"order": "spins opposed in half of the Ni1–Pu pairs at 3.72 Å, none of the Ni2–Ni2 pairs at 3.73 Å, all of the Ni1–Ni2 pairs at 3.74 Å and none of the Ni2–Ni2 pairs at 6.49 Å", "energy_meV_per_magnetic_atom": -14.0}, {"order": "Ni opposed to Pu (spins opposed in all of the Ni1–Pu pairs at 3.72 Å, none of the Ni2–Ni2 pairs at 3.73 Å, none of the Ni1–Ni2 pairs at 3.74 Å and none of the Ni2–Ni2 pairs at 6.49 Å)", "energy_meV_per_magnetic_atom": -1.2}, {"order": "parallel spins", "energy_meV_per_magnetic_atom": 0}]}, "structure": {"cell": {"a": 12.971, "b": 7.463, "c": 7.446, "beta": 124.42}, "sites": [["Cs", "4i", 0.3889, 0, 0.6918], ["Ni", "2a", 0, 0, 0], ["Ni", "4e", 0.25, 0.25, 0], ["Pu", "2c", 0, 0, 0.5], ["F", "4i", 0.0953, 0, 0.3335], ["F", "4i", 0.3074, 0, 0.0396], ["F", "8j", 0.0999, 0.1949, 0.9936], ["F", "8j", 0.1396, 0.21, 0.6659]], "relaxed_in": "r²SCAN+U (U = 2.4 eV on Ni and 1 eV on Pu)", "starting_structure": "a calculated one from the Alexandria database"}, "ground_state": {"method": "r²SCAN+U", "program": "dft", "energy_above_hull_meV_per_atom": 39}, "notes_on_the_results": {"notes": ["By their coarse meshes of k-points, the list's energies can be several meV off.", "The crystal's relaxation began in space group R-3m with 18 atoms in the primitive cell, and didn't keep that symmetry.", "Spins are parallel out to 3.72 Å, and opposed in all of the Ni1–Ni2 pairs at 3.74 Å and in all of the Ni2–Pu pairs at 3.77 Å. The pairs that F bridges at over 140° are Ni–F–Ni at 3.74 Å (143 to 144°), 2/3 opposed.", "This is the lowest state found from 14 collinear starts. The list's distances and energies, per Ni or Pu atom, are from rougher runs with fewer k-points, on the structure relaxed from parallel spins. With the full k-points, and relaxed only where that promised a gain, this state lies 15.5 meV per Ni or Pu atom below parallel spins. Relaxing this order promised next to no gain, so its structure is the one to which the parallel start relaxed. The list leaves out further states, from −13.8 up.", "The electrons with a U may settle in several states, and this is the lowest that a search found in this cell. The orbitals with a U have less symmetry than the starting structure, and the atoms were free to follow. A run that starts from free atoms' orbitals, with high parallel spins, ends instead in another insulating state. That lies 7 meV per atom above the lowest state that a search of the orbitals finds, with both on a starting guess that a learned potential had relaxed and DFT hadn't."]}}